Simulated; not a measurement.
{"formula": "Ca2Co(BO3)2", "space_group": "C2/m", "property": "electric field gradients and quadrupole couplings", "method": {"name": "r²SCAN+U (U = 2.3 eV on Co)", "program": "dft", "known_error": "In our tests on 74 crystals, none a known magnet or with a U, 83 quadrupole couplings lay typically 10% from the measured ones, but small ones can be far off, and in four salts with nearly degenerate d orbitals Fe's Mössbauer splittings were mostly 1.6 to 3 times too large."}, "notes": ["The gradients are for atoms at rest. Vzz is the tensor's principal value of largest size. A coupling is the size of eQVzz/h, for the isotope's tabulated quadrupole moment Q (Stone, IAEA, INDC(NDS)-0833, 2021). A site's number counts its element's sites in the structure's order.", "The gradients are those of the magnetic state, whose order, uneven filling of the orbitals or slight distortion can give a site a gradient or an asymmetry that the structure's symmetry forbids. Where it makes a site's atoms differ, the largest is given. An NQR line leaves out the hyperfine field of that order, which would split it.", "The remaining notes are on the crystal's structure and ground state.", "In our tests on oxides, the gap in r²SCAN with a U missed measured ones by 0.5 eV on average, and was about as often too wide as too narrow.", "r²SCAN+U can choose the wrong magnetic order, or give one to a crystal that really has none."], "caution": "Some of these results are doubtful; see the notes after them.", "values": {"sites": {"Ca": {"Vzz_1e21_V_per_m2": -0.9, "asymmetry": 0.62, "isotope": "43Ca", "quadrupole_coupling_size_MHz": 0.891, "highest_NQR_line_MHz": 0.183}, "Co": {"Vzz_1e21_V_per_m2": -10.7, "asymmetry": 0.63, "isotope": "59Co", "quadrupole_coupling_size_MHz": 109, "highest_NQR_line_MHz": 22.3}, "B": {"Vzz_1e21_V_per_m2": 2.68, "asymmetry": 0.07, "Vzz_axis": "at 89° to its shortest bond (to O)", "isotope": "11B", "quadrupole_coupling_size_MHz": 2.63, "highest_NQR_line_MHz": 1.32}, "O1": {"Vzz_1e21_V_per_m2": -6.73, "asymmetry": 0.9, "isotope": "17O", "quadrupole_coupling_size_MHz": 4.16, "highest_NQR_line_MHz": 1.12}, "O2": {"Vzz_1e21_V_per_m2": -5.53, "asymmetry": 0.65, "isotope": "17O", "quadrupole_coupling_size_MHz": 3.42, "highest_NQR_line_MHz": 0.96}}}, "structure": {"cell": {"a": 8.651, "b": 5.053, "c": 5.929, "beta": 117.69}, "sites": [["Ca", "4i", 0.2029, 0, 0.6832], ["Co", "2a", 0, 0, 0], ["B", "4i", 0.4497, 0, 0.2422], ["O", "4i", 0.2727, 0, 0.1349], ["O", "8j", 0.0439, 0.2663, 0.2944]], "relaxed_in": "r²SCAN+U (U = 2.3 eV on Co)", "starting_structure": "a calculated one from the Alexandria database"}, "ground_state": {"method": "r²SCAN+U", "program": "dft", "energy_above_hull_meV_per_atom": 20, "magnetic_order": "antiferromagnetic"}, "notes_on_the_results": {"notes": ["By Löwdin's projections, B's p orbital along the axis of Vzz holds 0.56 electrons, and the two across it 0.65 each on average. These counts move charge from anions to cations, so they compare only between sites with like neighbours, and to about 0.03 electron. In our tests an imbalance of under 0.2 electron followed the gradient poorly.", "Where the asymmetry is near 1, Vzz's sign and axis say little.", "The remaining notes are on the crystal's structure and ground state.", "The electrons with a U may settle in several states, and this is the lowest that a search found in this cell."]}, "run_times": {"this_property": ["r²SCAN+U single point with electric field gradients (22 atoms, 192 k-points, spin-polarised): 50 s on 16 vCPUs (AMD EPYC).", "r²SCAN+U single point (22 atoms, 192 k-points, spin-polarised): 82 s on 16 vCPUs (AMD EPYC).", "Together these used 35 vCPU-minutes."]}}